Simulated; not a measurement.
{"material": "amorphous SiO₂/largely crystalline HfO₂ with an oxide layer of Ho, at 10.9×10¹⁴ cations/cm²", "family": "thinner and thicker dipole layers between amorphous silica and largely crystalline hafnia", "design": {"dopant": "Ho", "codopant": null, "share": 50, "cations": 12}, "added_cations_1e14_per_cm2": {"Ho": 10.88}, "method": "Learned potentials made this structure. NEP89 quenched the two films, and PET-MAD relaxed them, and then, with every mass set to 25 u, melted the middle of the stack at 5000 K, held it at 3200 K for 4.5 ps, cooled it to 1400 K in 9 ps and then to 100 K, and relaxed it. r²SCAN in our DFT code at 500 eV (PAW, Γ point, dipole correction) then relaxed it for up to 12 steps, towards 0.12 eV/Å. Atoms tagged 0 stayed where the potentials put them, and those tagged 2 moved as one body. The undoped stacks' and crystalline oxides' values were calculated beforehand in our DFT code, with the same PAW files. A threshold shift is the vacuum step of a blank, which is the same stack with a layer of HfO₂, less this stack's. The learned potential is poor for open 4f shells, so it melted Y in place of Ho, and only the DFT relaxation tells the two apart. There Ho is trivalent, with its 4f electrons held in the core, so their levels are left out of the gap. The blank's layer has as many cations as this one. What HSE06 adds to the blank is taken from a blank with eight. No cell was tested for whether bonds still join the silica to the hafnia.", "check_against_measurements": "At this dose the method failed its check. With La, Al and Y, mean shifts from the blank were 0.37 V off, where predicting no shift gives 0.29, though the three came out in the measured order. From the stack with no layer, which wasn't the check's zero, they were 0.20 V off. The measured values were interpolated or scaled from other doses, and the other elements and quantities are unchecked at this one. No measured shift was compared for Ho.", "limits": "There is no silicon channel, gate metal or fixed charge, and the layer was put at the interface by hand. The potentials have no explicit long-range electrostatics. PET-MAD's energies favour large dipoles more than r²SCAN's do, so it probably exaggerates differences between layers. The slab's free faces can set its gap. The melt's height is fixed by an assumed volume for each oxide, which the added thickness mostly repeats.", "note": "This is one small glass. Its step scatters from glass to glass by 0.6 to 1.2 V, depending on the layer, so only the mean of many is a prediction. A state's shares are as our DFT code divides it among the atoms, and another division would give other shares.", "caution": "Some of these results are doubtful; see the notes after them.", "zero_of_the_shifts": "The blank only adds HfO₂ to HfO₂, which should shift nothing, yet its vacuum step lies 0.41 ± 0.05 V from that of the stack with no layer, for an unknown cause. So the zero of these shifts is unsure by about that much, and those from the blank were mostly more negative than the measured ones.", "threshold_shift_of_all_cells_V": {"mean": -0.715, "standard_error": 0.075, "cells": 128, "mean_from_the_stack_with_no_layer": -0.305}, "r2SCAN": {"vacuum_step_hafnia_less_silica_eV": -0.9, "slab_gap_eV": 4.344, "highest_filled_state_shares": {"O": 0.94, "Si": 0.0, "Hf": 0.02, "Ho": 0.04}, "lowest_empty_state_shares": {"O": 0.4, "Si": 0.0, "Hf": 0.6, "Ho": 0.0}, "threshold_shift_V": -0.352, "largest_force_left_eV_per_angstrom": 0.116, "dopants": {"Ho": {"effective_coordination_number": 5.68, "oxygen_bond_angstrom": 2.276, "share_of_its_oxygens_on_Si": 0.32, "share_of_its_oxygens_on_Hf": 0.66}}, "Si_O_Si_bridges": 42, "oxygens_on_one_Si": 12, "O_O_bonds": 0}, "structure_from_the_learned_potentials": {"cell_angstrom": [10.5, 10.5, 30.0], "elements": "O O O O Si O O Si Si Si O O Si O O O O Si Si O O O O O Si Si O Si O O O O O Si Si Si O Si Si Si Si O O O O O O Si O O O O O O O O O O Si Si Si O O Si O O Si O O O Si O O O Hf O O Hf O O O Hf O O Hf O Hf Hf O O O O Hf Hf Hf O O O Hf Hf O O O O O O O Hf Hf Hf Hf O O Hf Hf O O O O Hf O O Hf Hf O Hf O Hf O O O Hf O O O O O O Hf O O O O O O Ho Ho O Ho Ho Ho O O O O O Ho Ho Ho O Ho O O O Ho O O O O O O Ho Ho O", "tags": "010010111110011101101110100110101000000001110010011010100001000001101110212112121222212221121112211222222211111112221111121121121212121222221211111111111111111111111111111111", "positions_angstrom": [[6.782, 2.084, 7.36], [8.949, 8.48, 10.609], [2.41, 1.189, 8.157], [6.141, 0.869, 5.12], [1.036, 8.711, 13.575], [6.708, 7.78, 6.388], [5.266, 7.462, 12.272], [0.048, 2.058, 10.784], [10.33, 5.067, 9.647], [5.602, 8.947, 12.871], [3.138, 3.21, 12.511], [4.824, 8.987, 5.241], [7.979, 6.825, 6.806], [5.327, 1.665, 12.327], [4.61, 6.195, 9.751], [0.586, 5.447, 13.155], [10.348, 5.186, 8.042], [2.481, 0.454, 9.611], [8.376, 7.259, 9.77], [9.706, 1.882, 7.762], [1.463, 1.291, 10.574], [1.539, 9.205, 17.33], [8.953, 5.758, 10.093], [5.014, 4.557, 7.557], [5.362, 0.731, 11.04], [10.426, 5.354, 6.426], [1.465, 5.712, 5.974], [1.393, 6.234, 11.973], [2.104, 9.422, 9.222], [2.702, 5.34, 8.252], [0.953, 5.91, 10.447], [10.083, 3.88, 5.87], [10.449, 3.5, 10.094], [9.359, 0.531, 8.596], [7.016, 2.098, 5.747], [4.957, 0.007, 5.848], [5.346, 5.989, 5.298], [6.513, 0.741, 8.217], [1.21, 9.049, 7.88], [5.143, 7.518, 5.908], [9.977, 2.309, 6.216], [6.865, 6.976, 10.317], [9.935, 8.755, 13.582], [1.502, 7.815, 12.266], [9.336, 6.486, 5.931], [7.905, 10.429, 8.235], [3.804, 0.435, 10.561], [2.366, 6.455, 7.125], [0.948, 1.643, 5.881], [6.057, 9.807, 11.498], [6.135, 1.208, 9.708], [7.331, 5.355, 6.996], [10.297, 2.118, 12.362], [8.602, 1.874, 5.407], [3.858, 3.779, 10.02], [1.222, 7.476, 7.67], [6.362, 3.542, 5.347], [3.753, 7.246, 6.771], [2.174, 0.802, 6.561], [5.564, 6.439, 11.051], [5.979, 4.816, 6.276], [10.334, 9.829, 8.155], [5.356, 10.391, 7.446], [4.13, 4.898, 8.873], [1.809, 9.721, 6.533], [2.929, 5.634, 11.998], [3.798, 4.316, 11.578], [3.577, 0.885, 5.74], [9.433, 0.985, 10.177], [5.382, 4.924, 11.828], [9.371, 2.394, 13.698], [8.545, 7.534, 8.126], [7.667, 5.491, 23.054], [9.407, 1.335, 21.274], [2.415, 6.61, 23.35], [2.379, 7.025, 21.066], [2.876, 6.826, 17.047], [9.417, 1.358, 23.351], [7.603, 1.452, 19.152], [7.664, 8.017, 22.861], [9.081, 4.233, 17.417], [4.165, 4.026, 24.45], [4.157, 2.77, 22.867], [5.915, 7.983, 24.813], [2.414, 1.361, 23.352], [6.072, 9.255, 20.652], [5.917, 6.609, 23.345], [4.164, 9.275, 24.448], [2.418, 5.176, 24.88], [9.46, 7.066, 16.259], [9.074, 9.153, 19.747], [0.662, 8.016, 22.864], [7.664, 8.125, 20.703], [1.948, 10.472, 18.777], [4.293, 2.44, 20.388], [5.918, 5.174, 24.874], [0.663, 2.767, 22.869], [3.649, 9.794, 19.498], [8.78, 0.155, 18.352], [5.916, 1.359, 23.35], [9.416, 2.731, 24.822], [2.413, 7.983, 24.82], [5.915, 10.423, 24.877], [2.416, 10.425, 24.878], [4.165, 0.244, 23.058], [7.665, 2.767, 22.866], [0.921, 5.197, 16.078], [4.488, 5.799, 16.403], [7.806, 2.531, 20.835], [0.481, 2.472, 20.597], [4.323, 8.334, 20.639], [4.393, 6.96, 19.176], [0.067, 1.255, 18.849], [0.665, 9.272, 24.449], [7.666, 9.271, 24.447], [9.416, 10.422, 24.878], [4.221, 4.405, 20.184], [2.904, 2.327, 15.016], [5.983, 6.733, 21.259], [0.886, 7.24, 16.709], [9.395, 6.84, 21.204], [7.666, 0.242, 23.06], [4.024, 2.179, 16.721], [5.835, 5.592, 19.596], [9.414, 7.98, 24.816], [0.591, 7.931, 20.683], [2.421, 1.79, 20.913], [7.667, 4.025, 24.447], [5.926, 1.768, 21.272], [9.414, 5.174, 24.876], [0.94, 3.917, 19.186], [0.666, 4.023, 24.453], [1.115, 9.731, 20.421], [5.914, 2.734, 24.818], [9.465, 3.805, 20.851], [0.666, 0.24, 23.059], [0.667, 5.489, 23.06], [2.414, 2.734, 24.823], [9.417, 6.608, 23.347], [4.157, 8.019, 22.864], [1.639, 7.927, 14.907], [4.164, 5.493, 23.059], [5.006, 2.274, 18.55], [7.199, 4.093, 19.702], [8.371, 3.663, 13.521], [6.242, 4.096, 13.985], [3.243, 1.088, 13.241], [4.703, 0.313, 16.163], [2.187, 4.296, 14.375], [9.439, 5.219, 14.927], [2.559, 5.499, 18.984], [1.686, 10.181, 13.582], [2.333, 1.614, 17.657], [7.549, 6.84, 19.093], [6.943, 9.146, 13.78], [3.478, 4.222, 17.248], [0.29, 2.823, 17.108], [7.177, 3.124, 17.577], [7.338, 7.285, 16.747], [5.254, 7.672, 16.05], [6.982, 0.386, 15.472], [6.03, 2.634, 15.725], [0.614, 6.816, 18.87], [4.267, 5.02, 14.626], [3.571, 8.982, 15.815], [7.692, 9.516, 17.063], [4.336, 9.557, 13.641], [8.669, 1.507, 16.762], [6.076, 5.305, 17.562], [8.489, 1.038, 13.855], [7.251, 5.605, 15.119], [9.388, 5.312, 19.326], [8.603, 9.737, 12.337], [10.42, 2.952, 14.842]]}, "structure_after_r2SCAN": {"cell_angstrom": [10.5, 10.5, 30.0], "elements": "O O O O Si O O Si Si Si O O Si O O O O Si Si O O O O O Si Si O Si O O O O O Si Si Si O Si Si Si Si O O O O O O Si O O O O O O O O O O Si Si Si O O Si O O Si O O O Si O O O Hf O O Hf O O O Hf O O Hf O Hf Hf O O O O Hf Hf Hf O O O Hf Hf O O O O O O O Hf Hf Hf Hf O O Hf Hf O O O O Hf O O Hf Hf O Hf O Hf O O O Hf O O O O O O Hf O O O O O O Ho Ho O Ho Ho Ho O O O O O Ho Ho Ho O Ho O O O Ho O O O O O O Ho Ho O", "tags": "010010111110011101101110100110101000000001110010011010100001000001101110212112121222212221121112211222222211111112221111121121121212121222221211111111111111111111111111111111", "positions_angstrom": [[6.782, 2.084, 7.36], [8.987, 8.427, 10.564], [2.41, 1.189, 8.157], [6.141, 0.869, 5.12], [1.102, 8.644, 13.38], [6.708, 7.78, 6.388], [5.335, 7.346, 12.241], [0.087, 2.004, 10.729], [10.351, 5.0, 9.631], [5.639, 8.861, 12.755], [3.202, 3.075, 12.402], [4.824, 8.987, 5.241], [7.979, 6.825, 6.806], [5.426, 1.561, 12.335], [4.598, 6.193, 9.738], [0.673, 5.347, 13.092], [10.348, 5.186, 8.042], [2.52, 0.423, 9.588], [8.41, 7.206, 9.75], [9.706, 1.882, 7.762], [1.493, 1.256, 10.508], [1.682, 9.065, 17.096], [9.003, 5.722, 10.111], [5.014, 4.557, 7.557], [5.406, 0.675, 11.012], [10.426, 5.354, 6.426], [1.465, 5.712, 5.974], [1.466, 6.125, 11.908], [2.146, 9.396, 9.196], [2.702, 5.34, 8.252], [1.038, 5.764, 10.393], [10.083, 3.88, 5.87], [10.428, 3.428, 10.024], [9.359, 0.531, 8.596], [7.016, 2.098, 5.747], [4.957, 0.007, 5.848], [5.346, 5.989, 5.298], [6.513, 0.741, 8.217], [1.21, 9.049, 7.88], [5.143, 7.518, 5.908], [9.977, 2.309, 6.216], [6.895, 6.888, 10.252], [10.0, 8.622, 13.476], [1.549, 7.715, 12.095], [9.336, 6.486, 5.931], [7.905, 10.429, 8.235], [3.834, 0.432, 10.548], [2.366, 6.455, 7.125], [0.948, 1.643, 5.881], [6.044, 9.705, 11.366], [6.152, 1.229, 9.701], [7.331, 5.355, 6.996], [10.449, 2.067, 12.301], [8.602, 1.874, 5.407], [3.881, 3.728, 9.957], [1.222, 7.476, 7.67], [6.362, 3.542, 5.347], [3.753, 7.246, 6.771], [2.174, 0.802, 6.561], [5.607, 6.353, 11.002], [5.979, 4.816, 6.276], [10.334, 9.829, 8.155], [5.356, 10.391, 7.446], [4.13, 4.898, 8.873], [1.809, 9.721, 6.533], [3.004, 5.527, 11.98], [3.859, 4.218, 11.523], [3.577, 0.885, 5.74], [9.44, 0.943, 10.178], [5.457, 4.809, 11.711], [9.472, 2.276, 13.584], [8.545, 7.534, 8.126], [7.858, 5.25, 22.68], [9.592, 1.125, 20.907], [2.606, 6.369, 22.977], [2.577, 6.795, 20.692], [3.045, 6.701, 16.721], [9.608, 1.117, 22.978], [7.769, 1.242, 18.803], [7.856, 7.776, 22.488], [9.256, 4.043, 17.089], [4.356, 3.785, 24.077], [4.348, 2.528, 22.494], [6.106, 7.741, 24.44], [2.606, 1.12, 22.978], [6.258, 9.001, 20.264], [6.108, 6.367, 22.972], [4.356, 9.034, 24.075], [2.609, 4.935, 24.507], [9.6, 6.904, 16.029], [9.254, 8.933, 19.38], [0.853, 7.775, 22.491], [7.856, 7.893, 20.329], [2.126, 10.306, 18.544], [4.458, 2.242, 20.062], [6.11, 4.933, 24.501], [0.854, 2.526, 22.496], [3.825, 9.536, 19.161], [8.96, -0.034, 18.004], [6.107, 1.118, 22.977], [9.607, 2.49, 24.449], [2.604, 7.742, 24.446], [6.106, 10.182, 24.504], [2.608, 10.184, 24.505], [4.356, 0.003, 22.685], [7.856, 2.525, 22.493], [1.076, 5.058, 15.912], [4.687, 5.667, 16.123], [7.987, 2.312, 20.471], [0.659, 2.285, 20.263], [4.52, 8.072, 20.27], [4.594, 6.719, 18.786], [0.236, 1.079, 18.516], [0.856, 9.031, 24.076], [7.857, 9.03, 24.074], [9.607, 10.18, 24.505], [4.368, 4.2, 19.86], [2.889, 2.191, 14.895], [6.173, 6.491, 20.895], [1.032, 7.099, 16.442], [9.585, 6.611, 20.835], [7.857, 0.001, 22.687], [4.19, 2.055, 16.485], [6.004, 5.336, 19.254], [9.606, 7.739, 24.443], [0.778, 7.715, 20.335], [2.596, 1.534, 20.573], [7.858, 3.784, 24.074], [6.103, 1.561, 20.907], [9.606, 4.933, 24.503], [1.115, 3.739, 18.86], [0.857, 3.782, 24.08], [1.267, 9.528, 20.139], [6.106, 2.493, 24.445], [9.645, 3.6, 20.504], [0.857, -0.001, 22.686], [0.859, 5.248, 22.687], [2.605, 2.492, 24.45], [9.609, 6.367, 22.974], [4.348, 7.778, 22.491], [1.795, 7.904, 14.686], [4.356, 5.252, 22.686], [5.251, 2.155, 18.245], [7.419, 3.897, 19.36], [8.484, 3.536, 13.368], [6.378, 3.926, 13.766], [3.274, 0.977, 13.147], [4.811, 0.18, 15.927], [2.31, 4.186, 14.252], [9.549, 5.028, 14.802], [2.721, 5.31, 18.631], [1.662, 10.14, 13.265], [2.58, 1.5, 17.545], [7.735, 6.61, 18.732], [6.996, 9.085, 13.629], [3.625, 4.099, 16.958], [0.511, 2.656, 16.863], [7.37, 2.927, 17.267], [7.497, 7.139, 16.482], [5.419, 7.545, 15.796], [7.061, 0.243, 15.259], [6.161, 2.472, 15.462], [0.794, 6.607, 18.545], [4.412, 4.835, 14.386], [3.716, 8.809, 15.663], [7.818, 9.342, 16.762], [4.354, 9.451, 13.508], [8.802, 1.325, 16.454], [6.25, 5.063, 17.243], [8.582, 0.926, 13.684], [7.359, 5.471, 14.873], [9.564, 5.11, 18.983], [8.69, 9.645, 12.275], [10.52, 2.838, 14.71]]}, "notes_on_the_results": {"known_limit": "Where our DFT code holds a lanthanide's 4f shell in the core, it uses pslibrary's PAW files with an added f projector. That projector was set by agreement with VASP, so a repeat in VASP isn't wholly independent. "}, "run_times": ["melt and quench of 2 cells with the learned potential PET-MAD, 64 runs (174 atoms): 2,765 to 5,926 s each on 4 vCPUs (AMD EPYC, Intel Xeon).", "r²SCAN relaxation in our DFT code, 128 runs (174 atoms): 174 to 1,104 s each on 16 vCPUs (AMD EPYC, Intel Xeon).", "HSE06 single point in our DFT code, 4 runs (174 atoms): 585 to 1,023 s each on 16 vCPUs (AMD EPYC, Intel Xeon)."]}